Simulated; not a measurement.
{"step": "MoO2(acac)2* → MoO(acac)2* + O*", "covered_by": "B*, 27 in the cell, or 16.2 a nm²", "abbreviations": {"acac": "acetylacetonate, C5H7O2"}, "face": "Mo(321)", "about": "Part of a network of reactions for the thermal atomic layer deposition of Mo on itself. The slab was cut from the crystal at rev-vdW-DF2's lattice (a = 3.149 Å), and is 8.2 Å thick, with its lowest 45% of atoms held. It has narrow (110) terraces, between close-packed steps. In rev-vdW-DF2's tests of this slab with Cl, CO and an adatom, a finer k-mesh than the energies' moved an energy of adsorption by up to 0.02 eV (0.9%), a wider cell (where the site was the same) by 0.010 eV (0.5%), and more held layers by 0.007 eV (0.4%), where the percentages are of those energies' mean size.", "method": "Plane-wave PAW DFT in our DFT code. rev-vdW-DF2 made the structures and vibrations, from starts that learned potentials proposed, and r²SCAN+rVV10, optB88-vdW and RPBE are single points on those structures. optB88-vdW is close kin to rev-vdW-DF2, so their agreement shows little. RPBE has no dispersion, so it binds large fragments too weakly, to the slab and to each other. A star marks what is adsorbed. Energies are electronic, with no zero-point energy unless they say so. PET-MAD ran with D3 dispersion. The slab is Mo99, with its lowest 45 atoms held, in a cell of 1.67 nm² by 27.5 Å, with a dipole correction. Its k-mesh is 2×2 shifted for structures and 2×2 shifted for energies, which are extrapolated from a Gaussian smearing of 0.2 eV. Each energy had a search for lower electronic states. rev-vdW-DF2's also tested for a magnet, and the other methods have spin only where it found one. In a bond or a structure the slab's atoms are marked (s) and the layer's (l), and z is from the slab's highest atom under the layer alone. Atoms count as bonded within 1.22 times the sum of their covalent radii plus 0.1 Å, and hollows of different stacking aren't told apart. Wavenumbers are with the slab held still, so by the reduced mass the stretch of a bond to one of its atoms is too low, by up to about half where that atom is much the lighter. The layer is held still too, so the stretch of a heavy atom's bond to one of its light atoms can be several times too low. The layer serves as the surface. Its atoms stay near their places in the lowest arrangement found in which all touch the slab, and none of the slab's moves by over about 1.8 Å. Each energy is taken against that layer alone. Whatever the equation names is added to the whole layer. Whether such a layer would form, or last at a process's temperature, isn't tested here. Each reactant and product is at its lowest found, in a cell of its own with the whole layer.", "the_layer_alone_in_rev-vdW-DF2": {"copies_by_their_bonds": {"B to 3 Mo": 16, "B to 4 Mo": 10, "B to 1 Mo": 1}, "contacts_of_bonding_length_between_copies": {"B–B": 43}}, "search": "The learned potential PET-MAD began 18 scans and 40 guesses with the bonds half made, and refined the lowest. DFT tried 3 of its lowest paths, and a lower one may exist. Moves between sites are taken to be faster than the step.", "known_errors": ["Against 15 barriers of small molecules on Ru, Rh, Ir and NiAl, derived from measurements (three are those of functionals that match molecular beams, one of them RPBE), the mean absolute error was 0.41 eV (46% of the mean size) in rev-vdW-DF2, 0.50 (55%) in r²SCAN+rVV10, 0.35 (39%) in optB88-vdW and 0.16 (18%) in RPBE. On average rev-vdW-DF2 put the 7 from the gas 0.56 eV (77%) too low, the 5 splittings on the surface 0.29 eV (31%) too low and the 3 recombinations 0.28 eV (22%) too high. In rev-vdW-DF2, 29 differences between them of over 0.2 eV (0.87 on average) were 58% off, and 86% had the right sign. So rev-vdW-DF2 missed our pass mark (0.2 eV and 25%, with differences under 50% off and 85% right in sign). RPBE met it. Trends between faces are barely tested. No measured case had a halogen, a precursor or a large ligand, or was on Mo or a silicide.", "In all 26 whole reactions that were checked against tabulated enthalpies (of metal halides, carbonyls and RuO₄), all four methods put the way from the gaseous precursor to the film too far uphill, by a mean 1.6 to 1.9 eV a molecule (47% to 57% of the mean size). Their spread doesn't show this error, and how it's shared among the steps is unknown.", "That check is of clean faces. Among spectators only two values were checked, water's binding among O on Ru and CO's barrier to burning among O on Rh (with 0.44 of a layer, against the measured 0.5), and the mean absolute error was 0.18 eV (20% of the mean size) in rev-vdW-DF2, 0.33 (37%) in r²SCAN+rVV10, 0.18 (21%) in optB88-vdW and 0.27 (30%) in RPBE. These are too few for a pass.", "A lower arrangement may exist. A fragment that is no step's reactant has seldom had such a start.", "Of 161 random states and tops on covered faces, a search twice as long from another seed found one lower by over 0.1 eV for 29 (18%), by 1.12 eV at most, and only a higher one for 25. It found one for 1 of the 2 that had none.", "In 14 random cases with no spin in the narrower cells, VASP's r²SCAN+rVV10 gave the saddles' heights over their two ends within 0.008 eV of this program's on average (1.0% of their mean size), and 0.04 eV at worst."], "outcome": "The top is a saddle that was converged on DFT's forces, with a negative curvature along its mode. DFT relaxations from its two sides gave the structures before and after it. Those could stop at 0.05 eV/Å, so either may be a shelf and no true minimum. The saddle's mode hardly changes the reacting Mo–O distance, so it's mainly another motion, such as a turn, a slide or an approach to the slab.", "top_above_the_reactants_eV": {"covered": {"rev-vdW-DF2": 0.57, "r²SCAN+rVV10": 0.9, "optB88-vdW": 0.64, "RPBE": 0.48, "range": "0.42 eV, 65% of their mean size (0.33 eV without RPBE)"}, "clean": {"rev-vdW-DF2": 0.14, "r²SCAN+rVV10": 0.14, "optB88-vdW": 0.15, "RPBE": 0.15}}, "top_above_the_free_molecule_eV": {"covered": {"rev-vdW-DF2": -3.6, "r²SCAN+rVV10": -3.94, "optB88-vdW": -3.7, "RPBE": -0.8, "range": "3.14 eV, 104% of their mean size (0.34 eV without RPBE)", "signs": "agree"}, "clean": {"rev-vdW-DF2": -7.03, "r²SCAN+rVV10": -7.86, "optB88-vdW": -6.83, "RPBE": -3.39}}, "rise_of_the_top_from_the_clean_face_eV": {"rev-vdW-DF2": 3.43, "r²SCAN+rVV10": 3.92, "optB88-vdW": 3.12, "RPBE": 2.59, "range": "1.33 eV, 41% of their mean size (0.80 eV without RPBE)", "signs": "agree"}, "rates": {"about": "By transition-state theory, at kT/h over the highest in free energy of the top and the two sides, with no tunnelling, diffusion or count of equivalent paths. Where two fragments meet, a constant is per site, and is to be multiplied by both coverages. The adsorbate's atoms vibrate harmonically on a rigid slab, with imaginary modes and those under 50 cm⁻¹ raised to that, which understates the entropy of what is loosely bound. They leave out the layer's own vibrations and the entropy of its arrangements. The products apart have no energy here, so no rise to them is counted.", "°C": [200, 300, 400], "forward": {"rev-vdW-DF2_zero_point_change_to_the_top_eV": 0.0, "rev-vdW-DF2_prefactor_over_the_top_at_300_°C_per_s": "9.5e+12", "log10_rate_constant_per_s": {"rev-vdW-DF2": [6.9, 8.0, 8.8], "r²SCAN+rVV10": [3.4, 5.1, 6.3], "optB88-vdW": [6.2, 7.4, 8.3], "RPBE": [7.9, 8.8, 9.5], "range": [4.5, 3.7, 3.2], "range_without_RPBE": [3.5, 2.9, 2.5]}}, "from_the_gas": {"about": "Of an ideal gas that is trapped at every collision, and then either leaves or takes this step, on 15 sites a nm².", "collisions_per_site_and_s_at_10_Pa": [4500.0, 4100.0, 3700.0], "log10_chance_per_collision": {"rev-vdW-DF2": [0.0, 0.0, 0.0], "r²SCAN+rVV10": [0.0, 0.0, 0.0], "optB88-vdW": [0.0, 0.0, 0.0], "RPBE": [-0.1, -0.9, -1.8], "range": [0.1, 0.9, 1.8], "range_without_RPBE": [0.0, 0.0, 0.0]}}}, "in_rev-vdW-DF2": {"apart": {"MoO2(acac)2*": "Mo to 1 Mo; O to 3 Mo (×2)"}, "along_the_path": {"before": {"eV_against_the_top_on_the_structures_mesh": -0.23, "parting_Mo1–O30_Å": 2.03, "bonded": "Mo to 1 B and 2 Mo; O to 2 Mo; O to 3 Mo"}, "top": {"eV_against_the_top_on_the_structures_mesh": 0.0, "parting_Mo1–O30_Å": 2.02, "bonded": "Mo to 1 B and 2 Mo; O to 2 Mo; O to 3 Mo"}, "after": {"eV_against_the_top_on_the_structures_mesh": -1.03, "parting_Mo1–O30_Å": 3.46, "bonded": "Mo to 1 B and 2 Mo; O to 3 Mo (×2)"}}, "at_the_top": {"bonds_to_the_slab_Å": {"Mo1–B(l)": [2.33], "Mo1–Mo(s)": [2.62, 3.38], "O30–Mo(s)": [2.0, 2.04], "O31–Mo(s)": [2.06, 2.11, 2.14]}, "own_bonds_Å": {"C2–C6": 1.5, "Mo1–O7": 2.05, "C6–O7": 1.29, "C6–C8": 1.4, "C8–C10": 1.4, "C10–C11": 1.5, "Mo1–O15": 2.13, "C10–O15": 1.28, "C16–C20": 1.5, "Mo1–O21": 2.12, "C20–O21": 1.28, "C20–C22": 1.4, "C22–C24": 1.4, "C24–C25": 1.5, "Mo1–O29": 2.07, "C24–O29": 1.29, "Mo1–O30": 2.02, "Mo1–O31": 2.23}, "bader_charge_e": -1.11, "bader_charges_e": {"Mo1": 2.0, "C2": 0.02, "C6": 0.72, "O7": -1.08, "C8": -0.03, "C10": 0.75, "C11": 0.01, "O15": -1.12, "C16": 0.01, "C20": 0.74, "O21": -1.1, "C22": -0.04, "C24": 0.74, "C25": 0.02, "O29": -1.09, "O30": -1.05, "O31": -1.08}, "work_function_eV": {"the_layer_alone": 5.05, "with_it": 4.0}, "wavenumbers_cm-1": "34i 40 46 52 55 61 70 85 93 97 105 110 133 141 152 159 170 189 205 215 244 249 264 280 285 306 373 389 407 424 432 442 489 498 508 524 529 549 560 637 640 654 661 770 772 919 936 938 944 997 1000 1000 1005 1009 1013 1015 1020 1159 1169 1269 1283 1332 1339 1341 1343 1344 1364 1405 1406 1410 1412 1417 1419 1427 1432 1510 1511 1526 1534 2931 2942 2943 2943 2997 2998 3000 3001 3046 3047 3049 3057 3118 3118", "structure_Å": "Mo1 0.00 0.00 2.44; C2 1.94 -3.61 3.91; H3 1.31 -3.86 4.79; H4 2.97 -3.92 4.11; H5 1.54 -4.18 3.06; C6 1.84 -2.15 3.63; O7 0.65 -1.75 3.29; C8 2.93 -1.30 3.78; H9 3.89 -1.74 4.07; C10 2.81 0.10 3.77; C11 3.95 0.97 4.20; H12 4.31 1.54 3.32; H13 3.59 1.71 4.93; H14 4.78 0.40 4.61; O15 1.74 0.73 3.42; C16 -1.59 3.74 4.25; H17 -2.27 4.33 3.61; H18 -1.95 3.82 5.28; H19 -0.58 4.16 4.17; C20 -1.60 2.31 3.79; O21 -0.47 1.83 3.41; C22 -2.78 1.56 3.87; H23 -3.71 2.06 4.14; C24 -2.71 0.17 3.90; C25 -3.87 -0.67 4.33; H26 -3.60 -1.25 5.22; H27 -4.76 -0.06 4.54; H28 -4.10 -1.40 3.53; O29 -1.63 -0.48 3.62; O30 -1.15 -1.19 1.30; O31 1.60 -0.69 1.05; Mo(s) 2.28 1.06 0.19; Mo(s) -0.07 -0.27 -0.17; B(l) 0.24 1.71 0.87; Mo(s) -2.64 -1.56 0.00; Mo(s) 2.10 -1.91 -0.63"}}, "notes": ["MoO2(acac)2* is bound differently on the clean face (Mo to 6 Mo; O to 2 Mo (×3); C to 1 Mo; C to 3 Mo; H to 1 Mo; C to 2 Mo; O to 3 Mo), so the two faces' values are of unlike states.", "The two faces' tops are bound in unlike ways, so their difference includes a change of path."], "doubts": ["Some of these results are doubtful; see the notes after them."], "notes_on_the_results": {"doubts": ["In rev-vdW-DF2 1 of 5 starts of MoO2(acac)2* on the clean face didn't stay as they were. The lowest of those became MoO(acac)2* + O*, 1.25 eV above the given state, which may be short-lived."]}, "run_times": ["a search for a fragment's layers with the learned potential PET-MAD (139 atoms): 2,822 s on 16 vCPUs (AMD EPYC).", "anneals by molecular dynamics, and relaxations with a learned potential, and not DFT (126 atoms): 32 s on one shared H100.", "relaxations with a learned potential, and not DFT (126 atoms): 2 s on one shared H100.", "rev-vdW-DF2 relaxation of a slab in our DFT code, 4 runs (126 atoms): 224 to 648 s each on 16 vCPUs (AMD EPYC, Intel Xeon).", "rev-vdW-DF2 single point on a slab in our DFT code, with a search for lower electronic states, 4 runs (126 to 157 atoms): 117 to 2,635 s each on 16 vCPUs (AMD EPYC, Intel Xeon).", "a search for a fragment's poses with the learned potential PET-MAD (157 atoms): 2,866 s on 16 vCPUs (AMD EPYC).", "a search for a step's saddles with the learned potential PET-MAD (157 atoms): 2,514 s on 16 vCPUs (Intel Xeon).", "rev-vdW-DF2 search for a saddle and its ends in our DFT code, with the learned potential PET-MAD choosing the steps (157 atoms): 41,190 s on 16 vCPUs (Intel Xeon).", "r²SCAN+rVV10 single point on a slab in our DFT code, with a search for lower electronic states, 2 runs (126 to 157 atoms): 526 to 927 s each on 16 vCPUs (Intel Xeon).", "optB88-vdW single point on a slab in our DFT code, with a search for lower electronic states, 2 runs (126 to 157 atoms): 201 to 208 s each on 16 vCPUs (Intel Xeon).", "RPBE single point on a slab in our DFT code, with a search for lower electronic states, 2 runs (126 to 157 atoms): 110 to 303 s each on 16 vCPUs (AMD EPYC, Intel Xeon).", "a run of our DFT code that needed more memory, 6 runs (157 atoms): 1,041 to 2,157 s each on 16 vCPUs (AMD EPYC, Intel Xeon).", "rev-vdW-DF2 force constants of an adsorbate by finite differences in our DFT code, 6 runs (157 atoms): 1,137 to 2,781 s each on 32 vCPUs (AMD EPYC, Intel Xeon)."]}